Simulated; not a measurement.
{"formula": "C12H20N4O12P4", "space_group": "P-1", "property": "relaxed structure and formation energy", "method": {"name": "r²SCAN+rVV10", "program": "dft", "known_error": "On molecular and organic crystals with hydrogen in our tests, none with a Hubbard U, it put 14 formation energies 0.1 eV per atom below their measured enthalpies, and made volumes 5% too small, on average. Its competing phases and elements may have used any of our builds. Put on one zero, their energies agreed within 0.13 meV per atom in nine of ten, but about one magnetic run in fifty ended in another state."}, "notes": ["The hull is built from a list of measured and predicted phases of these elements, in the same method. Most of those were relaxed by a learned potential and then loosely by DFT, which in a few left the potential's cell as it was.", "The formation energy leaves out zero-point energy, which matters with so much hydrogen, and in our tests those of compounds rich in N–H bonds lay 0.06 to 0.19 eV per atom below their measured enthalpies.", "The cohesive energy is relative to free atoms, and not to free molecules.", "An organic compound can lie far above the hull and still keep, since its bonds change only over high barriers.", "The groups are judged by their atoms' distances, and leave out bonds to metals.", "A label such as C1 counts that element's sites, in the structure's order.", "The formation energy is relative to graphite, H₂ molecules, black P (measured enthalpies usually start from red P or else from white P, which lies higher), O₂ molecules and N₂ molecules.", "Our list of phases has no other structure of this formula, so none was compared.", "In a crystal of molecules, the gap in r²SCAN+rVV10 was typically 35 to 45% narrower than by G₀W₀ in our tests."], "values": {"formation_energy_eV_per_atom": -0.822, "energy_above_hull_meV_per_atom": 126, "cohesive_energy_eV_per_atom": 4.8, "band_gap_eV": 3.78, "gap_is_direct": false, "least_direct_gap_eV": 3.82, "density_g_per_cm3": 1.81, "volume_Å3_per_atom": 9.46, "magnetic_order": "none", "covalent_groups_of_non_metals_per_formula_unit": {"C6H10N2": 2, "P4O12": 1}, "dimensions_of_bonding": 0, "is_polar": false, "nearest_neighbours_Å": {"H–N": 1.04, "C–H": 1.08, "C–C": 1.38, "P–O": 1.48}, "neighbours": {"C1 and C2": "1 H at 1.08 Å, 1 N at 1.34 Å and 1 C at 1.38 to 1.39 Å (N–C–C 120°)", "C3": "3 C (2 at 1.39 and 1 at 1.50 Å)", "C4": "2 H at 1.09 Å (110° apart), 1 N at 1.49 Å and 1 C at 1.50 Å (N–C–C 111°)", "C5 and C6": "1 H at 1.08 Å and 2 C at 1.38 to 1.39 Å (C–C–C 119 to 120°)", "H1, H2, H4, H5, H8 and H10": "1 C at 1.08 to 1.09 Å", "H3, H6 and H7": "1 N at 1.04 to 1.07 Å, facing 1 O at 1.57 to 1.69 Å (N–H···O 167 to 178°)", "H9": "1 N at 1.04 Å, facing 1 O at 1.77 Å (N–H···O 170°)", "P1 and P2": "4 O at 1.48 to 1.62 Å", "O1, O4, O5 and O6": "1 P at 1.48 to 1.49 Å", "O2 and O3": "2 P at 1.61 to 1.62 Å (131 to 135° apart)", "N1": "1 H at 1.07 Å and 2 C at 1.34 Å (C–N–C 122°)", "N2": "3 H (2 at 1.04 and 1 at 1.05 Å) and 1 C at 1.49 Å"}, "lowest_mixture_of_other_formulas": [{"formula": "(NH4)4P4O12", "space_group": "Cmce", "share_of_atoms": 0.692, "formation_energy_eV_per_atom": -1.334, "structure_is_from": "the Materials Project"}, {"formula": "C", "share_of_atoms": 0.211}, {"formula": "CH4", "space_group": "I-43m", "share_of_atoms": 0.096, "formation_energy_eV_per_atom": -0.258, "structure_is_from": "the Materials Project"}], "energy_above_that_mixture_meV_per_atom": 126}, "structure": {"cell": {"a": 7.765, "b": 8.232, "c": 9.36, "alpha": 114.59, "beta": 98.25, "gamma": 107.89}, "sites": [["C", "2i", 0.0025, 0.2883, 0.4639], ["C", "2i", 0.0904, 0.8257, 0.3554], ["C", "2i", 0.0949, 0.2075, 0.7153], ["C", "2i", 0.1454, 0.1673, 0.8544], ["C", "2i", 0.1899, 0.3255, 0.5298], ["C", "2i", 0.2358, 0.2833, 0.6555], ["H", "2i", 0.0452, 0.6868, 0.6368], ["H", "2i", 0.0225, 0.0593, 0.8553], ["H", "2i", 0.1035, 0.3722, 0.0561], ["H", "2i", 0.2112, 0.8877, 0.3207], ["H", "2i", 0.2593, 0.1162, 0.8443], ["H", "2i", 0.2989, 0.3354, 0.1079], ["H", "2i", 0.2768, 0.8192, 0.5322], ["H", "2i", 0.2972, 0.3825, 0.481], ["H", "2i", 0.3013, 0.4713, 0.0125], ["H", "2i", 0.3818, 0.3081, 0.7068], ["P", "2i", 0.2844, 0.7609, 0.953], ["P", "2i", 0.4616, 0.1578, 0.2416], ["O", "2i", 0.08, 0.6263, 0.8661], ["O", "2i", 0.2879, 0.9631, 0.0915], ["O", "2i", 0.3602, 0.8341, 0.8288], ["O", "2i", 0.4094, 0.3238, 0.2643], ["O", "2i", 0.4195, 0.6993, 0.0242], ["O", "2i", 0.4921, 0.8755, 0.6154], ["N", "2i", 0.1314, 0.7863, 0.4779], ["N", "2i", 0.2174, 0.3491, 0.0172]], "relaxed_in": "r²SCAN+rVV10", "before_relaxation": {"source": "a measured one from the Crystallography Open Database", "space_group": "P-1", "cell": {"a": 7.849, "b": 8.384, "c": 9.448, "alpha": 113.24, "beta": 98.73, "gamma": 108.76}, "sites": [["C", "2i", 0.0057, 0.2856, 0.4638], ["C", "2i", 0.0893, 0.8228, 0.3554], ["C", "2i", 0.0949, 0.2105, 0.7169], ["C", "2i", 0.1416, 0.1707, 0.8559], ["C", "2i", 0.1907, 0.3225, 0.5305], ["C", "2i", 0.2353, 0.2835, 0.6577], ["H", "2i", 0.0265, 0.6894, 0.6216], ["H", "2i", 0.0287, 0.0744, 0.8515], ["H", "2i", 0.1259, 0.392, 0.0259], ["H", "2i", 0.186, 0.8709, 0.3176], ["H", "2i", 0.2369, 0.1203, 0.8456], ["H", "2i", 0.2405, 0.3187, 0.0954], ["H", "2i", 0.2441, 0.8098, 0.5229], ["H", "2i", 0.2847, 0.3727, 0.4913], ["H", "2i", 0.3188, 0.4345, 0.0204], ["H", "2i", 0.3598, 0.3064, 0.7034], ["P", "2i", 0.2876, 0.76, 0.9559], ["P", "2i", 0.4629, 0.1504, 0.235], ["O", "2i", 0.0838, 0.6294, 0.8737], ["O", "2i", 0.2952, 0.9567, 0.0894], ["O", "2i", 0.3597, 0.8298, 0.8314], ["O", "2i", 0.402, 0.3045, 0.2539], ["O", "2i", 0.4204, 0.6994, 0.026], ["O", "2i", 0.4858, 0.8793, 0.6227], ["N", "2i", 0.1287, 0.7863, 0.4788], ["N", "2i", 0.214, 0.3467, 0.0155]]}}, "measured": ["Measured at an unlisted temperature: a = 7.849 Å, b = 8.384 Å, c = 9.448 Å, α = 113.24°, β = 98.73° and γ = 108.76° (Hemissi et al., Acta Crystallographica E, 2010; COD 2225504). The relaxed volume is 4.1% smaller. In the measured cell, the relaxed fractional coordinates put every atom but H within 0.14 Å of its measured place, and every H within 0.42 Å. A measured place of H is often rough, above all where it was found with X-rays, which hardly see H and put it too near the atom that it is bonded to."], "notes_on_the_results": {"notes": ["DFT reaches this structure both by itself and after a learned potential has taken the relaxation's first steps. No distortion of lower symmetry was looked for, except any that an order of spins or orbitals brings, so the crystal may be unstable against one.", "Through its 4 O, each P shares corners with 2 P (P–O–P 131 to 135°). That count leaves out C and N.", "The strongest bonds, judged by their lengths, form separate C₆H₁₀N₂ and P₄O₁₂ groups, and the shortest contact between those is H–O at 1.57 Å. Between atoms other than H it is O–N at 2.64 Å.", "No moments survive from a start with parallel spins.", "The band gap is indirect, from the zone-boundary point k = (0, 0.5, −0.5) to the zone-boundary point k = (0, 0, 0.5). The least direct gap lies at the zone-boundary point k = (0, 0, 0.5). Here k is in the reciprocal axes of the conventional cell."]}, "run_times": {"relaxation_and_ground_state": ["The learned potential PET-MAD, first guess at the structure, which DFT may not use (52 atoms): 46 s on 4 vCPUs (AMD EPYC).", "r²SCAN+rVV10 single point, 2 runs (52 atoms, 3×3×3 k-mesh, spin-polarised): 13 s each on 16 vCPUs (AMD EPYC).", "r²SCAN+rVV10 relaxation, 3 runs (52 atoms): from 17 s (12 k-points, 11 steps) to 35 s (3×3×3 k-mesh, 12 steps) on 16 vCPUs (AMD EPYC), summing to 73 s.", "r²SCAN+rVV10 single point with band energies, 2 runs (52 atoms, 3×3×3 k-mesh): 14 s (bands at 39 k-points) and 18 s (bands at 106 k-points) on 16 vCPUs (AMD EPYC).", "Together these used 38 vCPU-minutes."]}}